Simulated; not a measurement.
{"formula": "La2CuZn4Ga3", "space_group": "P-4m2", "property": "plasma frequency and Fermi velocity", "method": {"name": "r²SCAN", "program": "The DFT code and BoltzTraP2 26.3.1", "known_error": "In our tests on 28 metals, its plasma frequencies missed the measured ones by 13% in the median and were mostly too high, most of all in the magnets Fe and FeSn, at 1.7 and 2.6 times the measured."}, "notes": ["BoltzTraP2 interpolated the bands from 276 irreducible k-points. The sums over the Fermi surface are at 300 K, without spin–orbit coupling. The plasma frequency is Drude's, unscreened. All electrons are taken to have one mean free path λ, which isn't calculated. Correlations that make electrons heavier are left out."], "structure": {"cell": {"a": 4.298, "c": 10.372}, "sites": [["La", "2g", 0, 0.5, 0.2473], ["Cu", "1a", 0, 0, 0], ["Zn", "1c", 0.5, 0.5, 0.5], ["Zn", "1d", 0, 0, 0.5], ["Zn", "2g", 0, 0.5, 0.8758], ["Ga", "1b", 0.5, 0.5, 0], ["Ga", "2g", 0, 0.5, 0.6358]], "relaxed_in": "r²SCAN", "starting_structure": "a calculated one from the Alexandria database"}, "values": {"plasma_frequency_eV": 4.55, "rms_fermi_velocity_1e5_m_per_s": 6.36, "resistivity_times_mean_free_path_1e-16_ohm_m2": 15.8, "lowest_plasma_frequency_eV": 4.34, "highest_plasma_frequency_eV": 4.65, "resistivity_times_mean_free_path_along_best_axis_1e-16_ohm_m2": 14.2, "resistivity_times_mean_free_path_along_worst_axis_1e-16_ohm_m2": 20.5}, "ground_state": {"method": "r²SCAN", "program": "dft", "energy_above_hull_meV_per_atom": 32, "magnetic_order": "none"}, "notes_on_the_results": {"notes": ["The plasma frequency is 4.65 eV in the ab plane and 4.34 along c, with a root mean square of 4.55. On their own k-mesh, these sums have 0.38 states per eV and atom at the Fermi level.", "The resistivity times λ is 14.2 × 10⁻¹⁶ Ω m² in the ab plane and 20.5 along c, with a harmonic mean of 15.8."]}, "run_times": {"this_property": ["r²SCAN single point with band energies (10 atoms, 256 k-points, bands at 50 k-points): 26 s on 4 vCPUs (AMD EPYC).", "r²SCAN single point with band energies, 4 runs (10 atoms, 256 k-points): from 15 s (bands at 126 k-points) to 34 s (bands at 320 k-points) on 16 vCPUs (AMD EPYC), summing to 1.7 min.", "BoltzTraP2, band interpolation and Boltzmann transport, 3 runs (10 atoms, 5 bands): from 6 s (50 irreducible k-points) to 7 s (276 irreducible k-points) on 4 vCPUs (AMD EPYC), summing to 20 s.", "Together these used 30 vCPU-minutes."]}}